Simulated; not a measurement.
{"formula": "SrIn2Se2S2", "space_group": "Cccm", "property": "Seebeck coefficient against doping and temperature", "of": {"carriers": "electrons"}, "method": {"name": "Boltzmann equation at a constant relaxation time, on HSE06's bands with spin–orbit coupling, as our own script fitted them to its levels and r²SCAN's", "program": "The DFT code and BoltzTraP2 26.3.1", "known_error": "In our only tests with gaps over 1 eV in r²SCAN, on three oxides and TiCoSb, whose gaps reach 2.2 eV, it fell short of all 14 measured coefficients, typically by a third. Our checks add no k-points between the lines that a note describes, so a value can occasionally be off by several times what they show, above all where many bands cross near an edge, as in a supercell."}, "notes": ["Each mass is that of one parabolic band with as many electrons and the same conductivity or Seebeck coefficient.", "The values without an axis are for grains of all orientations side by side.", "While one sign of carrier conducts, the coefficient depends on how the relaxation time changes with energy, and not on its length. The second set of values has scattering in proportion to the density of states, which in doped crystals missed measurements by more, nearly always falling short, and sometimes had the wrong sign.", "Doping only moves the Fermi level in the static crystal's bands, which is crude at 10²¹ per cm³. Phonon drag and polarons are left out, and whether the crystal can be so doped or so heated isn't calculated.", "The remaining notes are on the crystal's structure and ground state.", "The gap in r²SCAN+rVV10 is typically 20 to 30% too narrow, by our tests."], "values": {"net_doping_per_cm3": [1e+18, 1e+19, 1e+20, 1e+21], "seebeck_coefficient_microvolt_per_K": {"300 K": [-332, -157, -98, -29], "600 K": [-486, -300, -172, -61], "900 K": [-593, -399, -230, -94]}, "seebeck_coefficient_with_scattering_by_density_of_states_microvolt_per_K": {"300 K": [-278, -101, 21, 13], "600 K": [-371, -179, -28, 3], "900 K": [-449, -254, -83, -9]}, "seebeck_coefficient_by_axis_microvolt_per_K": {"a": {"300 K": [-336, -161, -110, -29], "600 K": [-501, -316, -186, -61], "900 K": [-609, -415, -242, -96]}, "b": {"300 K": [-328, -150, -67, -42], "600 K": [-452, -264, -129, -75], "900 K": [-552, -358, -194, -101]}, "c": {"300 K": [-330, -154, -90, -24], "600 K": [-476, -290, -161, -53], "900 K": [-579, -386, -218, -83]}}, "conductivity_over_relaxation_time_1e18_per_ohm_m_s": {"300 K": [0.11, 1.0, 8.0, 48], "600 K": [0.088, 0.85, 7.1, 44], "900 K": [0.068, 0.67, 6.0, 39]}, "conductivity_over_relaxation_time_by_axis_1e18_per_ohm_m_s": {"a": {"300 K": [0.17, 1.6, 14, 100], "600 K": [0.15, 1.5, 13, 91], "900 K": [0.13, 1.2, 12, 82]}, "b": {"300 K": [0.07, 0.66, 4.1, 13], "600 K": [0.051, 0.48, 3.3, 13], "900 K": [0.033, 0.32, 2.5, 13]}, "c": {"300 K": [0.079, 0.76, 5.5, 29], "600 K": [0.063, 0.61, 4.8, 26], "900 K": [0.046, 0.45, 3.9, 23]}}, "fermi_level_above_the_conduction_band_bottom_eV": {"300 K": [-0.03, 0.05, 0.19, 0.4], "600 K": [-0.14, -0.01, 0.15, 0.38], "900 K": [-0.29, -0.11, 0.09, 0.35]}, "conductivity_mass_in_electron_masses": {"300 K": [0.27, 0.28, 0.35, 0.58], "600 K": [0.32, 0.33, 0.4, 0.65], "900 K": [0.41, 0.42, 0.47, 0.72]}, "seebeck_mass_in_electron_masses": {"300 K": [0.28, 0.3, 0.76, 0.97], "600 K": [0.47, 0.51, 0.81, 1.0], "900 K": [0.72, 0.74, 0.89, 1.1]}, "highest_power_factor_over_relaxation_time_1e10_W_per_m_K2_s": {"300 K": 10, "600 K": 27, "900 K": 42}, "doping_at_that_power_factor_per_cm3": {"300 K": 3e+20, "600 K": 3e+20, "900 K": 4e+20}, "seebeck_coefficient_at_that_power_factor_microvolt_per_K": {"300 K": -75, "600 K": -122, "900 K": -148}, "with_a_coefficient_of_at_least_100_microvolt_per_K": {"highest_power_factor_over_relaxation_time_1e10_W_per_m_K2_s": {"300 K": 6.6}, "doping_at_that_power_factor_per_cm3": {"300 K": 8e+19}, "seebeck_coefficient_at_that_power_factor_microvolt_per_K": {"300 K": -100}}, "gap_of_these_bands_eV": 2.9}, "structure": {"cell": {"a": 6.661, "b": 10.644, "c": 10.784}, "sites": [["Sr", "4a", 0, 0, 0.25], ["In", "8l", 0.0028, 0.2769, 0], ["Se", "8k", 0.25, 0.25, 0.318], ["S", "8l", 0.2146, 0.0763, 0]], "relaxed_in": "r²SCAN+rVV10", "starting_structure": "a calculated one, made by putting other elements into a structure from the Materials Project or the Crystallography Open Database and relaxing it with the learned potential PET-OMat"}, "ground_state": {"method": "r²SCAN+rVV10", "program": "dft", "energy_above_hull_meV_per_atom": 13, "magnetic_order": "none"}, "notes_on_the_results": {"notes": ["The bands are r²SCAN's, corrected by a fit to HSE06's own levels at 37 k-points. Near the edges the fit misses a point that is left out of it by about 6 meV, on average.", "The bands have a gap of 2.90 eV, against a gap of 2.45 eV in r²SCAN with spin–orbit coupling.", "Within 0.3 eV of their bottom, the conduction bands have minima at Γ (one valley) and at a point near k = (0.5, 0, 0) (2 valleys, 0.17 eV higher). Here k is in the reciprocal axes of the conventional cell. Valleys with a barrier of under 15 meV between them count as one. Where two bands cross, the interpolation can make the crossing look like a valley.", "The sums count the calculated bands' states within 1.2 eV of the band edges, with BoltzTraP2's limit on the Fermi function's argument (fd._FD_XMAX) set to 60. For the second set, our script finds the mean squared velocity at each energy in bins of 0.005 meV, on up to eight randomly shifted k-meshes.", "BoltzTraP2 interpolated the bands from 516 k-points that symmetry leaves distinct, and misses further points near the edges by about 1 meV. The crystal's lattice planes lie up to 10.8 Å apart, so each k-point near a band edge was put on a line of 12 across the zone, at right angles to those planes. As a check, the sums were repeated with lines of half as many, and with a Fourier series that is smoother from one line to the next, each time with other random shifts. That changes the given tables of Seebeck coefficients and conductivities by 3% or less, with a coefficient's size taken as at least 86 μV/K and at most 500.", "The highest power factor is sought among the dopings of 10¹⁷ to 10²¹ per cm³ that give the coefficient the carriers' own sign, and leave the Fermi level within 0.5 eV of the gap. At 300 K its coefficient is under 100 μV/K in size, so the carriers' own conduction of heat would leave a poor thermoelectric."]}, "run_times": {"this_property": ["r²SCAN single point, 2 runs (14 atoms): 10 s (32 k-points) and 25 s (108 k-points) on 4 vCPUs (AMD EPYC).", "r²SCAN single point with band energies (14 atoms, 32 k-points, bands at 55 k-points): 10 s on 16 vCPUs (AMD EPYC).", "r²SCAN single point with band energies (14 atoms, 32 k-points, bands at 18 k-points): 17 s on 4 vCPUs (AMD EPYC).", "r²SCAN+SOC single point with band energies, 6 runs (14 atoms, 32 k-points): from 21 s to 87 s (both of those: bands at 62 k-points) on 16 vCPUs, summing to 3.4 min.", "Gaussian-process model of a hybrid's correction to the bands, 3 runs: 2 s each on 4 vCPUs (Intel Xeon), summing to 6 s.", "HSE06+SOC single point with band energies, 4 runs (14 atoms, 16 k-points, light settings): from 90 s (bands at 9 k-points) to 2.1 min (bands at 6 k-points) on 32 vCPUs (Intel Xeon), summing to 7.2 min.", "r²SCAN+SOC single point with band energies, 4 runs (14 atoms, 32 k-points): from 42 s (bands at 75 k-points) to 2.6 min (bands at 76 k-points) on 16 vCPUs (Intel Xeon), summing to 6.3 min.", "BoltzTraP2, band interpolation and Boltzmann transport, 3 runs (14 atoms): from 16 s (13 bands, 412 irreducible k-points) to 17 s (14 bands, 516 irreducible k-points) on 4 vCPUs (AMD EPYC), summing to 49 s.", "BoltzTraP2, band interpolation and search for valleys (14 atoms, 14 bands, 220 irreducible k-points): 3 s on 4 vCPUs (AMD EPYC).", "Together these used 6.6 vCPU-hours."]}}